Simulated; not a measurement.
{"formula": "K2Na2CeO4", "space_group": "C2/m", "property": "lattice thermal conductivity", "of": {"temperature_K": 300}, "method": {"name": "the phonons' Boltzmann equation with three-phonon, four-phonon and isotope scattering, and wave-like tunnelling between branches, on forces from r²SCAN", "program": "The DFT code, phono3py 4.13 and FourPhonon 1.3, with our own scripts for the force constants", "known_error": "In our test of r²SCAN near 300 K on 44 crystals that are bonded in three dimensions, it lay typically 13% above single crystals' measured values and 50% above polycrystals', and one in ten was off by a factor of 2."}, "notes": ["The crystal is taken as perfectly ordered, and any mixing of its elements on one kind of site, as in a solid solution, would usually lower the conductivity, and greatly if their masses differ widely.", "The conductivity is a mean over directions, for the perfect lattice as it is at 0 K, whether or not that survives to this temperature.", "The force constants were fitted to the forces in 158 randomly displaced supercells, with Born charges found by perturbation theory with r²SCAN.", "The strongest bonds set the cubic forces' share, which says little of a loosely held atom.", "The carriers' medians are weighted by the heat that each mode carries, and that of the free path needn't be the product of the other two. These medians follow whichever modes still carry the heat, so more scattering can raise them.", "Branches are counted from the lowest at each wavevector.", "The phonons' mesh has 1,050 wavevectors, and a listed mode's share of the heat is that of all its equivalent wavevectors together. The modes nearest Γ also stand for the longer waves that the mesh misses, so their shares, and those of the lowest frequencies, depend on the mesh.", "Tunnelling between branches is in the conductivity, and is left out of the shares of the heat and of the medians.", "An element's sites are numbered in the order in which the structure lists them.", "Wavevectors q are in the reciprocal axes of the conventional cell.", "The remaining notes are on the crystal's structure and ground state.", "The gap in r²SCAN is typically 20 to 30% too narrow, by our tests."], "values": {"conductivity_W_per_m_K": 4.2, "conductivity_by_axis_W_per_m_K": {"a": 3.0, "b": 5.5, "c": 3.5}, "principal_conductivities_W_per_m_K": [3.0, 4.0, 5.5], "isotopically_pure_conductivity_W_per_m_K": 4.2, "conductivity_in_100_nm_grains_W_per_m_K": 2.9, "conductivity_by_axis_within_one_100_nm_grain_W_per_m_K": {"a": 2.1, "b": 4.2, "c": 2.2}, "frequency_below_which_heat_is_carried_in_100_nm_grains_cm-1": {"50%": 70, "90%": 235}, "percent_of_heat_by_the_lowest_three_branches_in_100_nm_grains": 69, "lattice_thermal_diffusivity_mm2_per_s": 2.0, "isochoric_heat_capacity_MJ_per_m3_K": 2.05, "heat_carriers": {"median_free_path_nm": 29, "median_speed_km_per_s": 2.9, "median_lifetime_ps": 9.0, "percent_of_heat_capacity_that_carries_half_the_heat": 0.96}, "frequency_below_which_heat_is_carried_cm-1": {"50%": 50, "90%": 170}, "percent_of_heat_by_frequency_cm-1": {"0 to 50": 50, "50 to 100": 27, "100 to 150": 10, "150 to 200": 4, "200 to 250": 2, "250 to 300": 2, "over 300": 4}, "percent_of_heat_by_branch": {"1": 30, "2": 29, "3": 19, "4": 3, "5": 3, "6": 2, "7 to 27": 14}, "modes_that_carry_the_most_heat": [{"branch": 1, "at": "q = (1/5, 0, −1/7)", "equivalent_wavevectors": 2, "frequency_cm-1": 15, "speed_km_per_s": 3.9, "lifetime_ps": 110, "percent_of_heat": 3.9}, {"branch": 2, "at": "q = (0, 1/15, 0)", "equivalent_wavevectors": 2, "frequency_cm-1": 19, "speed_km_per_s": 3.2, "lifetime_ps": 140, "percent_of_heat": 3.3}, {"branch": 1, "at": "q = (1/5, 1/15, −1/7)", "equivalent_wavevectors": 4, "frequency_cm-1": 23, "speed_km_per_s": 3.1, "lifetime_ps": 68, "percent_of_heat": 2.6}, {"branch": 2, "at": "q = (0, 0, 1/7)", "equivalent_wavevectors": 2, "frequency_cm-1": 21, "speed_km_per_s": 2.9, "lifetime_ps": 120, "percent_of_heat": 2.4}, {"branch": 2, "at": "q = (1/5, 1/15, −1/7)", "equivalent_wavevectors": 4, "frequency_cm-1": 26, "speed_km_per_s": 3.2, "lifetime_ps": 44, "percent_of_heat": 1.8}, {"branch": 3, "at": "q = (1/5, 0, −1/7)", "equivalent_wavevectors": 2, "frequency_cm-1": 27, "speed_km_per_s": 4.5, "lifetime_ps": 34, "percent_of_heat": 1.5}, {"branch": 3, "at": "q = (1/5, 0, 0)", "equivalent_wavevectors": 2, "frequency_cm-1": 29, "speed_km_per_s": 4.6, "lifetime_ps": 27, "percent_of_heat": 1.4}, {"branch": 3, "at": "q = (0, 1/15, 1/7)", "equivalent_wavevectors": 4, "frequency_cm-1": 49, "speed_km_per_s": 5.1, "lifetime_ps": 13, "percent_of_heat": 1.4}], "heat_capacity_weighted_anharmonic_linewidth_percent_of_frequency": 3.2, "cubic_forces_at_classical_thermal_displacements_percent_of_harmonic": 19, "four_phonon_percent_of_heat_carrying_phonons_scattering": 7, "tunnelling_percent_of_conductivity": 7}, "structure": {"cell": {"a": 12.542, "b": 3.656, "c": 8.759, "beta": 127.1}, "sites": [["K", "4i", 0.1822, 0, 0.7928], ["Na", "4i", 0.3536, 0, 0.6153], ["Ce", "2a", 0, 0, 0], ["O", "4i", 0.198, 0, 0.2833], ["O", "4i", 0.4375, 0, 0.0997]], "relaxed_in": "r²SCAN", "starting_structure": "a calculated one from the Alexandria database"}, "ground_state": {"method": "r²SCAN", "program": "dft", "energy_above_hull_meV_per_atom": 8, "magnetic_order": "none"}, "notes_on_the_results": {"notes": ["The direction of the lowest principal value lies 6° from a.", "The conductivity would be 7% higher without four-phonon scattering, and 1% lower in the relaxation-time approximation.", "Our own correction for the longest sound waves, which phono3py's mesh samples poorly, gives 12% of the conductivity.", "The grains' walls are taken to scatter every phonon. The conductivity in grains includes 0.28 W/(m K) of tunnelling, which was calculated again with the walls' scattering added to the modes' widths. The values by axis within one grain include tunnelling.", "Tunnelling isn't calculated again for the mean values without four-phonon scattering and with one isotope of each element, but is held at 0.28 W/(m K).", "By the fitted force constants, the lowest optical mode at Γ is 109 cm⁻¹, moving the atoms mostly along b, with 66% of its kinetic energy on K and 33% on Ce; and the lowest mode of the waves that double the cell, at q = (0, 0, 1/2), is 37 cm⁻¹, moving the atoms mostly along a, with 52% of its kinetic energy on Ce, 24% on K and 19% on O (11% on O2). Under 40 cm⁻¹ the fit can be off by tens of cm⁻¹, and can hide a weak instability. A mode can be low because its atoms are heavy, so these shares needn't show which atom is held most loosely.", "A separate calculation of its harmonic spectrum, by frozen waves, found no imaginary mode at its own wavevectors."]}, "run_times": {"this_property": ["Drawing of randomly displaced supercells: 1 s on 4 vCPUs (Intel Xeon).", "r²SCAN single point, 110 runs: from 16 s (27 atoms, 2×2×2 k-mesh) to 50 s (36 atoms, 2×2×2 k-mesh) on 4 vCPUs (Intel Xeon), summing to 50 min.", "r²SCAN single point, 52 runs (45 atoms): from 6 s (2×2×2 k-mesh) to 17 s (9 k-points) on 16 vCPUs, summing to 7.3 min.", "r²SCAN DFPT permittivity and Born charges with their ground state (9 atoms, 108 k-points, 160-point k-mesh for the field's response in a reduced basis, 384-point k-mesh for the sum of the electric susceptibility): 71 s on 16 vCPUs (AMD EPYC).", "phono3py and FourPhonon, phonon Boltzmann transport with three-phonon scattering and randomly sampled four-phonon processes, after a fit of force constants to given forces (9 atoms, 1,050 three-phonon q-points): 4.2 min on 16 vCPUs (Intel Xeon).", "Together these used 6.7 vCPU-hours."]}}